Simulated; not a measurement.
{"formula": "Ag3Ni2O4", "space_group": "P6_3/mmc", "property": "orbital make-up of the electronic states", "method": {"name": "r²SCAN, with Löwdin's projections of the states", "program": "our DFT code", "known_error": "In our tests on 61 crystals, our DFT code and VASP agreed within 0.05 eV on a centre and 1 point on a share nine times in ten, but another choice of orbitals often changes a share by 10 to 60% of itself, and typically moves a centre by 0.1 eV, or by 0.3 for an early metal's d and 0.7 for a metal's p."}, "notes": ["Our DFT code projects the states on free atoms' orbitals, made orthogonal by Löwdin's method, and our own script averages over energy, so counts and shares are approximate.", "A shell's centre is the mean energy of the middle 80% of its filled states, over all its element's atoms, and its marks are the means around their 10% and 90% points. Its count includes its share of the bonds, so a formally empty shell has one too.", "What a shell has below the lowest energy that is counted, as in the 2s bands of N, O and F, is left out, so its count can be short.", "Energies are from the Fermi level, and states are counted down to −12 eV. A shell may have gaps between its marks, so its centre is a mean and needn't be a level. Weight in a distant band can pull a mark far out, and the centre too.", "Densities of states are of both spins, and are converged to about 5%, except beside narrow peaks and in dips. Those at the Fermi level are averaged over about 0.1 eV, so beside a steep edge they take in its tail.", "The rest of the states lies in shells that aren't named, such as most elements' outer s, or in no orbital, as between the atoms. Most metals' empty p shells aren't projected on, so their neighbours' counts and shares take in part of that weight.", "The remaining notes are on the crystal's structure and ground state.", "Without a U, r²SCAN can turn an insulating oxide or halide with moments into a metal.", "r²SCAN can give a metal moments that are too large, or that the real one lacks, and can choose the wrong order."], "caution": "The crystal's structure or ground state is in some doubt; see the notes after the results.", "structure": {"cell": {"a": 2.914, "c": 28.408}, "sites": [["Ag", "2c", "1/3", "2/3", 0.25], ["Ag", "4f", "1/3", "2/3", 0.0402], ["Ni", "4f", "1/3", "2/3", 0.6424], ["O", "4e", 0, 0, 0.1066], ["O", "4f", "1/3", "2/3", 0.1767]], "relaxed_in": "r²SCAN", "starting_structure": "a measured one from the Crystallography Open Database"}, "values": {"filled_shells": {"Ag 4d": {"electrons_per_atom": 9.8, "centre_eV": -4.16, "lower_mark_eV": -5.8, "upper_mark_eV": -2.7}, "Ni 3d": {"electrons_per_atom": 8.1, "centre_eV": -2.74, "lower_mark_eV": -5.9, "upper_mark_eV": -1.2}, "O 2p": {"electrons_per_atom": 5.0, "centre_eV": -4.48, "lower_mark_eV": -6.8, "upper_mark_eV": -1.4}}, "states_at_the_fermi_level_per_eV_per_atom": 0.43, "mean_states_per_eV_per_atom_in_ranges_from_the_fermi_level": {"−1.5 to 0 eV": 0.43, "−0.3 to 0 eV": 0.43, "0 to 0.3 eV": 0.41, "0 to 1.5 eV": 0.23}, "shares_at_the_fermi_level_percent": {"O 2p": 47, "Ni 3d": 36, "Ag 4d": 7, "the rest": 10}, "states_at_the_fermi_level_per_eV_per_atom_of_its_element": {"Ag 4d": 0.093, "Ni 3d": 0.69, "O 2p": 0.45}}, "ground_state": {"method": "r²SCAN", "program": "our DFT code", "energy_above_hull_meV_per_atom": 23, "magnetic_order": "ferromagnetic", "kind_of_order_is_decided_in_this_method": false}, "notes_on_the_results": {"notes": ["Within 1.5 eV of the Fermi level the density of states, per eV and atom and averaged over about 0.1 eV, is highest (1.14) at the lower end of that range. Within 1.5 eV of the Fermi level it is lowest (0.051) at +0.80 eV.", "The remaining notes are on the crystal's structure and ground state.", "The magnetic order is undecided, since the lowest states are too close to rank with confidence."]}, "run_times": {"this_property": ["Our DFT code, r²SCAN single point with density of states (18 atoms, 588 k-points, 2,028-point k-mesh for the density of states, spin-polarised): 75 s on 16 vCPUs (AMD EPYC)."]}}